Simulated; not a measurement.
{"formula": "Pt3P2S8", "space_group": "P-3m1", "property": "relaxed structure and formation energy", "method": {"name": "r²SCAN+rVV10", "program": "our DFT code", "known_error": "On layered crystals in our tests, it missed measured formation enthalpies by 0.08 eV per atom and volumes by 1.9% on average. Its competing phases and elements may have used any of our builds. Put on one zero, their energies agreed within 0.13 meV per atom in nine of ten, but about one magnetic run in fifty ended in another state."}, "notes": ["The values with spin–orbit coupling rest on a further run, with no atom moved. All the others leave it out. In our tests on six compounds, our DFT code and VASP differed by 0.01 eV per atom on average in the coupling's effect on the formation energy.", "The hull is built from a list of measured and predicted phases of these elements, in the same method. Most of those were relaxed by a learned potential and then loosely by DFT, which in a few left the potential's cell as it was.", "In our tests the cohesive energies of 22 transition metals missed by 0.4 eV per atom on average, and a compound carries its elements' errors in proportion.", "A label such as S1 counts that element's sites, in the structure's order.", "The formation energy is relative to fcc Pt, black P (measured enthalpies usually start from red P or else from white P, which lies higher) and orthorhombic S₈.", "Our list of phases has no other structure of this formula, so none was compared.", "The gap in r²SCAN+rVV10 is typically 20 to 30% too narrow, by our tests.", "With spin–orbit coupling a gap in r²SCAN+rVV10 is usually too narrow, so it needn't be nearer the real one than the gap without."], "values": {"formation_energy_eV_per_atom": -0.354, "energy_above_hull_meV_per_atom": 53, "cohesive_energy_eV_per_atom": 4.21, "band_gap_eV": 2.0, "gap_is_direct": false, "least_direct_gap_eV": 2.04, "density_g_per_cm3": 4.88, "volume_Å3_per_atom": 23.65, "magnetic_order": "none", "formation_energy_with_spin_orbit_eV_per_atom": -0.337, "band_gap_with_spin_orbit_eV": 1.72, "least_direct_gap_with_spin_orbit_eV": 1.74, "dimensions_of_bonding": 2, "is_polar": false, "nearest_neighbours_Å": {"P–S": 1.9, "Pt–S": 2.33}, "neighbours": {"Pt": "4 S at 2.33 Å [PtS₄ square, angles 85 to 95°]", "P": "4 S (1 at 1.90 and 3 at 2.15 Å)", "S1": "1 P at 1.90 Å", "S2": "1 P at 2.15 Å and 2 Pt at 2.33 Å"}, "shortest_distances_of_other_pairs_Å": {"Pt–Pt": 3.47}, "lowest_mixture_of_other_formulas": [{"formula": "PtS2", "space_group": "P-3m1", "share_of_atoms": 0.593, "formation_energy_eV_per_atom": -0.444, "structure_is_from": "the Materials Project"}, {"formula": "P4S10", "space_group": "P-1", "share_of_atoms": 0.308, "formation_energy_eV_per_atom": -0.209, "structure_is_from": "the Materials Project"}, {"formula": "PtP2", "space_group": "Pa-3", "share_of_atoms": 0.099, "formation_energy_eV_per_atom": -0.797, "structure_is_from": "the Materials Project"}], "energy_above_that_mixture_meV_per_atom": 53}, "structure": {"cell": {"a": 6.949, "c": 7.352}, "sites": [["Pt", "3e", 0.5, 0, 0], ["P", "2d", "1/3", "2/3", 0.3327], ["S", "2d", "1/3", "2/3", 0.5918], ["S", "6i", 0.1815, 0.8185, 0.1795]], "relaxed_in": "r²SCAN+rVV10", "before_relaxation": {"source": "a calculated one, made by putting other elements into a structure from the Materials Project or the Crystallography Open Database and relaxing it with the learned potential PET-OMat", "space_group": "P-3m1", "cell": {"a": 7.437, "c": 7.686}, "sites": [["Pt", "3e", 0.5, 0, 0], ["P", "2d", "1/3", "2/3", 0.3087], ["S", "2d", "1/3", "2/3", 0.5568], ["S", "6i", 0.1915, 0.8085, 0.157]]}}, "notes_on_the_results": {"notes": ["DFT reaches this structure both by itself and after a learned potential has taken the relaxation's first steps. No distortion of lower symmetry was looked for, except any that an order of spins or orbitals brings, so the crystal may be unstable against one.", "Through its 4 S, Pt shares edges with 2 P, and corners with 4 Pt (Pt–S–Pt 96°). Through its 4 S, P shares edges with 3 Pt.", "The strongest bonds, judged by their lengths, form layers, and the shortest contact between those is Pt–S at 3.61 Å.", "The relaxed crystal is itself among the listed phases, one built by analogy with a form of Pd₃P₂S₈.", "No moments survive from a start with parallel spins.", "The band gap is indirect, from A to a point near k = (0, 0, 0.27). At their nearest, the two edges' k-points lie 0.20 Å⁻¹ apart. The least direct gap lies at a point near k = (0.02, 0, 0.31). Here k is in the reciprocal axes of the conventional cell."]}, "run_times": {"relaxation_and_ground_state": ["The learned potential PET-MAD, first guess at the structure, which DFT may not use (13 atoms): 11 s on 4 vCPUs (AMD EPYC).", "Our DFT code, r²SCAN+rVV10 single point, 3 runs (13 atoms): from 7 s (36 k-points, spin-polarised) to 7 s (18 k-points) on 4 vCPUs, summing to 21 s.", "Our DFT code, r²SCAN+rVV10 relaxation, 4 runs (13 atoms): from 11 s (36 k-points, 7 steps) to 15 s (135 k-points, 2 steps) on 4 vCPUs, summing to 53 s.", "Our DFT code, r²SCAN+rVV10 single point with band energies, 3 runs (13 atoms, 36 k-points): from 9 s (bands at 39 k-points) to 18 s (bands at 7 k-points) on 4 vCPUs (AMD EPYC), summing to 36 s.", "Our DFT code, r²SCAN+rVV10+SOC single point with band energies (13 atoms, 18 k-points, bands at 11 k-points): 14 s on 4 vCPUs (AMD EPYC 9R45).", "Our DFT code, r²SCAN+rVV10+SOC single point with band energies (13 atoms, 18 k-points, with a search for the band edges over many further k-points): 36 s on 16 vCPUs (Intel Xeon).", "Together these used 19 vCPU-minutes."]}}